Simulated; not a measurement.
{"formula": "ScIr", "space_group": "Pm-3m", "property": "relaxed structure and ground state", "method": {"name": "r²SCAN0", "program": "dft", "in_general": "The crystal is relaxed with density functional theory in a plane-wave PAW code, using r²SCAN0, a hybrid of r²SCAN with a quarter of exact exchange, with spin. DFT starts from a learned potential's guess (PET-MAD or PET-OMat) where that lies near the starting structure, and from the starting structure too where the guess goes far. A few collinear magnetic orders are tried wherever a moment survives, and the relaxation keeps the starting symmetry unless such an order lowers it. All this is at 0 K, for perfectly ordered crystals, without zero-point energy, spin–orbit coupling, a Hubbard U or long-range dispersion forces. Here r²SCAN relaxes each crystal first and searches its magnetic orders. r²SCAN0 then relaxes it again on a coarser k-mesh, and its energy is corrected to the usual mesh by the change that r²SCAN shows between the two. In HSE06, where we tested it, that leaves an error of about 2 meV per atom in an insulator, and up to 20 in a metal. Where both functionals give a crystal no moments and a gap of over 0.15 eV, and r²SCAN shows that the coarser mesh displaces its structure, that is corrected in the same way."}, "notes": ["r²SCAN0 began from r²SCAN's result, and ran on a coarser k-mesh. Its energy is corrected to the usual mesh by the change that r²SCAN shows between the two, which in a metal leaves it uncertain by 5 to 20 meV per atom."], "values": {"volume_Å3_per_atom": 16.35, "density_g_per_cm3": 12.04, "formation_energy_eV_per_atom": -1.323, "band_gap_eV": 0.0, "magnetic_order": "none"}, "structure": {"cell": {"a": 3.198}, "sites": [["Sc", "1a", 0, 0, 0], ["Ir", "1b", 0.5, 0.5, 0.5]], "relaxed_in": "r²SCAN0", "starting_structure": "a measured one from the Crystallography Open Database", "before_relaxation": {"space_group": "Pm-3m", "cell": {"a": 3.206}, "sites": [["Sc", "1a", 0, 0, 0], ["Ir", "1b", 0.5, 0.5, 0.5]]}}, "measured": ["Measured at an unlisted temperature: a = 3.206 Å (Transactions of the Metallurgical Society of AIME 224, 1082, 1962; COD 1537629). The relaxed volume is 0.8% smaller."], "notes_on_the_results": {"notes": ["Relaxed ScIr: space group Pm-3m, 2 atoms in the primitive cell, 16.35 Å³ per atom, 12.04 g/cm³", "Neighbours: Sc has 8 Ir at 2.77 Å and 6 Sc at 3.20 Å. Ir has 8 Sc at 2.77 Å and 6 Ir at 3.20 Å.", "Formation energy: −1.323 eV per atom, from hcp Sc (space group P6_3/mmc, ferromagnetic in the lowest state that our search found in r²SCAN0, unlike the real metal) and fcc Ir (space group Fm-3m).", "Magnetism: no moments. No lower state with moments came from a search in r²SCAN, or from a start with high spins in r²SCAN0.", "r²SCAN had relaxed the crystal to 16.57 Å³ per atom.", "Band gap (r²SCAN0): none, so it is a metal."]}, "run_times": {"this_calculation": ["r²SCAN single point, 6 runs (2 atoms): from 1 s (1,458 k-points, light settings) to 7 s (1,458 k-points, spin-polarised, light settings) on 4 vCPUs, summing to 15 s.", "r²SCAN relaxation, 2 runs (2 atoms): 5 s (2,916 k-points, 4 steps) and 13 s (6,912 k-points, 2 steps) on 4 vCPUs (AMD EPYC).", "r²SCAN0 single point, 3 runs (2 atoms, 1,372 k-points): from 53 s to 69 s (spin-polarised) on 16 vCPUs, summing to 3.1 min.", "r²SCAN0 relaxation (2 atoms, 1,372 k-points, 5 steps): 1.9 min on 16 vCPUs (AMD EPYC).", "Together these used 82 vCPU-minutes."]}}